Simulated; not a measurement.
{"formula": "Mn6FeZnN2", "space_group": "P4/mmm", "property": "orbital make-up of the electronic states", "method": {"name": "r²SCAN, with Löwdin's projections of the states", "program": "our DFT code", "known_error": "In our tests on 61 crystals, our DFT code and VASP agreed within 0.05 eV on a centre and 1 point on a share nine times in ten, but another choice of orbitals often changes a share by 10 to 60% of itself, and typically moves a centre by 0.1 eV, or by 0.3 for an early metal's d and 0.7 for a metal's p."}, "notes": ["Our DFT code projects the states on free atoms' orbitals, made orthogonal by Löwdin's method, and our own script averages over energy, so counts and shares are approximate.", "A shell's centre is the mean energy of the middle 80% of its filled states, over all its element's atoms, and its marks are the means around their 10% and 90% points. Its count includes its share of the bonds, so a formally empty shell has one too.", "What a shell has below the lowest energy that is counted, as in the 2s bands of N, O and F, is left out, so its count can be short.", "In our tests against measurement (in arXiv:1505.05245 and arXiv:2007.11150), r²SCAN put the d states of Zn and Cd 1.6 to 3.2 eV too high.", "Energies are from the Fermi level, and states are counted down to −12 eV, or −17 for Zn 3d. A shell may have gaps between its marks, so its centre is a mean and needn't be a level. Weight in a distant band can pull a mark far out, and the centre too.", "Densities of states are of both spins, and are converged to about 5%, except beside narrow peaks and in dips. Those at the Fermi level are averaged over about 0.1 eV, so beside a steep edge they take in its tail.", "The rest of the states lies in shells that aren't named, such as most elements' outer s, or in no orbital, as between the atoms. Most metals' empty p shells aren't projected on, so their neighbours' counts and shares take in part of that weight.", "The remaining notes are on the crystal's structure and ground state.", "r²SCAN can give a metal moments that are too large, or that the real one lacks, and can choose the wrong order.", "r²SCAN's large moments on Mn made several metals' volumes over 5% too large in our tests.", "r²SCAN puts the magnetic metals Cr, Fe and Co too low in energy beside many of their compounds, so this crystal's energy above the hull may be too high."], "caution": "The crystal's structure or ground state is in some doubt; see the notes after the results.", "structure": {"cell": {"a": 3.957, "c": 7.758}, "sites": [["Mn", "1a", 0, 0, 0], ["Mn", "1d", 0.5, 0.5, 0.5], ["Mn", "4i", 0, 0.5, 0.2571], ["Fe", "1b", 0, 0, 0.5], ["Zn", "1c", 0.5, 0.5, 0], ["N", "2g", 0, 0, 0.2531]], "relaxed_in": "r²SCAN", "starting_structure": "a calculated one, made by putting other elements into a structure from the Materials Project or the Crystallography Open Database and relaxing it with the learned potential PET-OMat"}, "values": {"filled_shells": {"Mn 3d": {"electrons_per_atom": 5.6, "centre_eV": -3.25, "lower_mark_eV": -5.5, "upper_mark_eV": -1.2}, "Fe 3d": {"electrons_per_atom": 6.7, "centre_eV": -2.88, "lower_mark_eV": -5.7, "upper_mark_eV": -0.9}, "Zn 3d": {"electrons_per_atom": 10.0, "centre_eV": -7.54, "lower_mark_eV": -7.8, "upper_mark_eV": -7.3}, "N 2p": {"electrons_per_atom": 4.4, "centre_eV": -6.65, "lower_mark_eV": -8.2, "upper_mark_eV": -3.2}}, "states_at_the_fermi_level_per_eV_per_atom": 0.41, "mean_states_per_eV_per_atom_in_ranges_from_the_fermi_level": {"−1.5 to 0 eV": 0.53, "−0.3 to 0 eV": 0.39, "0 to 0.3 eV": 0.57, "0 to 1.5 eV": 0.87}, "shares_at_the_fermi_level_percent": {"Mn 3d": 65, "Fe 3d": 15, "N 2p": 3, "the rest": 17}, "states_at_the_fermi_level_per_eV_per_atom_of_its_element": {"Mn 3d": 0.45, "Fe 3d": 0.6, "Zn 3d": 0.01, "N 2p": 0.063}}, "ground_state": {"method": "r²SCAN", "program": "our DFT code", "energy_above_hull_meV_per_atom": 26, "magnetic_order": "antiferromagnetic", "kind_of_order_is_decided_in_this_method": false}, "notes_on_the_results": {"notes": ["Within 1.5 eV of the Fermi level the density of states, per eV and atom and averaged over about 0.1 eV, is highest (1.40) at the upper end of that range. Within 1.5 eV of the Fermi level it is lowest (0.35) at −0.35 eV.", "The remaining notes are on the crystal's structure and ground state.", "The magnetic order is undecided, since the lowest states are too close to rank with confidence.", "In its magnetic order, a distortion shifts atoms by up to 0.03 Å, which is averaged out in the structure that is given."]}, "run_times": {"this_property": ["Our DFT code, r²SCAN single point with density of states (20 atoms, 243 k-points, 1,445-point k-mesh for the density of states, spin-polarised): 86 s on 16 vCPUs (AMD EPYC)."]}}